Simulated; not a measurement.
{"formula": "UFeGa5", "space_group": "P4/mmm", "property": "relaxed structure and formation energy", "method": {"name": "r²SCAN", "program": "dft", "known_error": "On compounds of Pa to Cm in our tests, with or without rVV10, it missed over 50 measured formation enthalpies by 0.07 to 0.08 eV per atom and 147 volumes by 2.2% on average."}, "notes": ["A learned potential took the relaxation's first steps, and DFT finished it. No distortion of lower symmetry was looked for, except any that an order of spins or orbitals brings, so the crystal may be unstable against one.", "The values with spin–orbit coupling rest on a further run, with no atom moved and the spins started along c. All the others leave it out. With Pa to Cm we haven't tested the coupling's effect on the formation energy, which can differ much between functionals.", "The hull is built from a list of measured and predicted phases of these elements, in the same method. Most of those were relaxed by a learned potential and then loosely by DFT, which in a few left the potential's cell as it was.", "In our tests the cohesive energies of 22 transition metals missed by 0.4 eV per atom on average, and a compound carries its elements' errors in proportion.", "In our tests the cohesive energies of Th to Cm missed by up to 1 eV per atom.", "The states at the Fermi level are averaged over about 0.1 eV.", "A label such as Ga1 counts that element's sites, in the structure's order.", "Our list of phases has no other structure of this formula, so none was compared.", "r²SCAN puts the magnetic metals Cr, Fe and Co too low in energy beside many of their compounds, so one that has been made can seem unstable, most of all where that element is among its competing phases. In our tests, the formation energies of CoSb, Co₂P, Zr₂Co, HfCo₂, FeGe, FeSi and Cr₃Si lay about 0.1 to 0.2 eV per atom above measured ones, but those of Pt's alloys with Cr or Fe (CrPt₃, FePt, FePt₃ and Fe₃Pt) lay about as far below.", "A partly filled 5f shell has several states in r²SCAN, and a calculation can end in one that is up to 0.1 eV per atom above the lowest, with another gap and another ranking of the magnetic orders. In our tests, r²SCAN's volumes for metals with moments on uranium ran from 4% too small to 7% too large.", "The moments on uranium are the spins alone, without the orbital moment, which opposes the spin and is usually as large or larger. The real moments on uranium, and their order, may be quite different, and in many such metals they vanish.", "Uranium has no stable isotope, so this crystal is radioactive.", "DFT can miss strong correlation in the 5f bands of uranium, so the real states at the Fermi level may be quite different.", "r²SCAN can give a metal moments that are too large, or that the real one lacks, and can choose the wrong order."], "caution": "Some of these results are doubtful; see the notes after them.", "structure": {"cell": {"a": 4.249, "c": 6.833}, "sites": [["U", "1a", 0, 0, 0], ["Fe", "1b", 0, 0, 0.5], ["Ga", "1c", 0.5, 0.5, 0], ["Ga", "4i", 0, 0.5, 0.3086]], "relaxed_in": "r²SCAN", "before_relaxation": {"source": "a calculated one from the Materials Project", "space_group": "P4/mmm", "cell": {"a": 4.301, "c": 6.618}, "sites": [["U", "1a", 0, 0, 0], ["Fe", "1b", 0, 0, 0.5], ["Ga", "1c", 0.5, 0.5, 0], ["Ga", "4i", 0, 0.5, 0.3086]]}}, "values": {"formation_energy_eV_per_atom": -0.311, "energy_above_hull_meV_per_atom": 0, "cohesive_energy_eV_per_atom": 3.79, "band_gap_eV": 0.0, "states_at_fermi_level_per_eV_per_atom": 0.46, "unenhanced_sommerfeld_coefficient_mJ_per_K2_per_mol_of_atoms": 1.09, "density_g_per_cm3": 8.65, "volume_Å3_per_atom": 17.63, "magnetic_order": "antiferromagnetic", "kind_of_order_is_decided_in_this_method": false, "net_moment_μB_per_formula_unit": 0.0, "formation_energy_with_spin_orbit_eV_per_atom": -0.314, "band_gap_with_spin_orbit_eV": 0.0, "states_at_fermi_level_with_spin_orbit_per_eV_per_atom": 0.44, "dimensions_of_bonding": 3, "is_polar": false, "nearest_neighbours_Å": {"Fe–Ga": 2.49, "Ga–Ga": 2.62, "U–Ga": 2.99}, "neighbours": {"U": "12 Ga (8 at 2.99 and 4 at 3.00 Å)", "Fe": "8 Ga at 2.49 Å [cube]", "Ga1": "8 Ga at 2.99 Å and 4 U at 3.00 Å [cuboctahedron]", "Ga2": "2 Fe at 2.49 Å, 7 Ga (1 at 2.62, 2 at 2.99 and 4 at 3.00 Å) and 2 U at 2.99 Å"}, "shortest_distances_of_other_pairs_Å": {"U–Fe": 3.42}, "lowest_mixture_of_other_formulas": [{"formula": "U2FeGa8", "space_group": "P4/mmm", "share_of_atoms": 0.786, "formation_energy_eV_per_atom": -0.347, "structure_is_by_analogy": true}, {"formula": "FeGa3", "space_group": "P4_2/mnm", "share_of_atoms": 0.114, "formation_energy_eV_per_atom": -0.103, "structure_is_from": "the Materials Project"}, {"formula": "Fe3Ga4", "space_group": "C2/m", "share_of_atoms": 0.1, "formation_energy_eV_per_atom": -0.113, "structure_is_from": "the Materials Project"}], "energy_above_that_mixture_meV_per_atom": -16}, "measured": ["Measurements find no magnetic order (quoted by Kaneko et al., Physica B Condensed Matter, 2003).", "The measured Sommerfeld coefficient is 37 mJ/K² per mole of formula units (quoted by Fujimori et al., arXiv:1110.6689, 2011).", "Measured: Sommerfeld coefficient 5.29 mJ/(K² mol of atoms)."], "notes_on_the_results": {"notes": ["The formation energy is relative to α-U, ferromagnetic bcc Fe and α-Ga.", "The relaxed crystal is itself among the listed phases, one from the Materials Project, and the Materials Project or the COD lists a sample in its space group.", "Its orders lie further apart than couplings of spins could put them, mostly by their fillings of the 5f orbitals, so the order is in doubt."]}, "run_times": {"relaxation_and_ground_state": ["r²SCAN single point, 19 runs: from 12 s (7 atoms, 384 k-points, light settings) to 1.9 min (14 atoms, 200 k-points, spin-polarised, light settings) on 4 vCPUs (AMD EPYC), summing to 18 min.", "r²SCAN single point, 6 runs (spin-polarised): from 16 s (14 atoms, 192 k-points, light settings) to 68 s (28 atoms, 100 k-points, light settings) on 16 vCPUs (AMD EPYC), summing to 4.3 min.", "r²SCAN relaxation, 8 runs (spin-polarised): from 33 s (7 atoms, 294 k-points, 4 steps) to 1.8 min (7 atoms, 288 k-points, 7 steps) on 16 vCPUs (AMD EPYC), summing to 11 min.", "r²SCAN single point with band energies (14 atoms, 320 k-points, bands at 100 k-points, spin-polarised): 59 s on 16 vCPUs (AMD EPYC).", "r²SCAN single point with density of states (14 atoms, 5×5×5 k-mesh, 10×10×10 k-mesh for the density of states, spin-polarised): 43 s on 16 vCPUs (AMD EPYC).", "r²SCAN+SOC single point with density of states (14 atoms, 5×5×5 k-mesh, 10×10×10 k-mesh for the density of states): 5.0 min on 16 vCPUs (AMD EPYC).", "Together these used 7.1 vCPU-hours."]}}